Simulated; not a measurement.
{"formula": "Co2ZrGa", "space_group": "P6_3/mmc", "property": "relaxed structure and formation energy", "method": {"name": "r²SCAN", "program": "dft", "known_error": "On magnetic metals in our tests, it missed measured formation enthalpies by 0.08 eV per atom and volumes by 2% on average. Its competing phases and elements may have used any of our builds. Put on one zero, their energies agreed within 0.13 meV per atom in nine of ten, but about one magnetic run in fifty ended in another state."}, "notes": ["A learned potential took the relaxation's first steps, and DFT finished it. No distortion of lower symmetry was looked for, except any that an order of spins or orbitals brings, so the crystal may be unstable against one.", "The hull is built from a list of measured and predicted phases of these elements, in the same method. Most of those were relaxed by a learned potential and then loosely by DFT, which in a few left the potential's cell as it was.", "In our tests the cohesive energies of 22 transition metals missed by 0.4 eV per atom on average, and a compound carries its elements' errors in proportion.", "The states at the Fermi level are averaged over about 0.1 eV.", "r²SCAN puts the magnetic metals Cr, Fe and Co too low in energy beside many of their compounds, so one that has been made can seem unstable, most of all where that element is among its competing phases. In our tests, the formation energies of CoSb, Co₂P, Zr₂Co, HfCo₂, FeGe, FeSi and Cr₃Si lay about 0.1 to 0.2 eV per atom above measured ones, but those of Pt's alloys with Cr or Fe (CrPt₃, FePt, FePt₃ and Fe₃Pt) lay about as far below.", "r²SCAN can give a metal moments that are too large, or that the real one lacks, and can choose the wrong order."], "caution": "Some of these results are doubtful; see the notes after them.", "structure": {"cell": {"a": 4.153, "c": 7.894}, "sites": [["Co", "4f", "1/3", "2/3", 0.5987], ["Zr", "2c", "1/3", "2/3", 0.25], ["Ga", "2a", 0, 0, 0]], "relaxed_in": "r²SCAN", "before_relaxation": {"source": "a calculated one from the Open Quantum Materials Database", "space_group": "P6_3/mmc", "cell": {"a": 4.076, "c": 8.045}, "sites": [["Co", "4f", "1/3", "2/3", 0.5918], ["Zr", "2c", "1/3", "2/3", 0.25], ["Ga", "2a", 0, 0, 0]]}}, "values": {"formation_energy_eV_per_atom": -0.33, "energy_above_hull_meV_per_atom": 103, "cohesive_energy_eV_per_atom": 4.83, "band_gap_eV": 0.0, "states_at_fermi_level_per_eV_per_atom": 0.57, "unenhanced_sommerfeld_coefficient_mJ_per_K2_per_mol_of_atoms": 1.35, "density_g_per_cm3": 7.85, "volume_Å3_per_atom": 14.74, "magnetic_order": "antiferromagnetic", "kind_of_order_is_decided_in_this_method": true, "net_moment_μB_per_formula_unit": 0.0, "dimensions_of_bonding": 3, "is_polar": false, "nearest_neighbours_Å": {"Co–Co": 2.39, "Co–Ga": 2.52, "Co–Zr": 2.68}, "neighbours": {"Co": "4 Co (1 at 2.39 and 3 at 2.86 Å), 3 Ga at 2.52 Å and 4 Zr (3 at 2.68 and 1 at 2.75 Å)", "Zr": "8 Co (6 at 2.68 and 2 at 2.75 Å) and 6 Ga at 3.11 Å", "Ga": "6 Co at 2.52 Å and 6 Zr at 3.11 Å"}, "shortest_distances_of_other_pairs_Å": {"Ga–Ga": 3.95}, "lowest_mixture_of_other_formulas": [{"formula": "ZrCoGa", "space_group": "P-62m", "share_of_atoms": 0.75, "formation_energy_eV_per_atom": -0.526, "structure_is_from": "the Materials Project"}, {"formula": "Co", "share_of_atoms": 0.25}], "energy_above_that_mixture_meV_per_atom": 64}, "notes_on_the_results": {"notes": ["The formation energy is relative to ferromagnetic fcc Co (lower in r²SCAN than its usual form), ω-Zr (lower in r²SCAN than its usual form) and α-Ga.", "The crystal lies 103 meV per atom above another structure of this formula, one from the Materials Project in space group Fm-3m. That structure has a formation energy of −0.434 eV per atom and 13.9 Å³ per atom, and is listed with 4 atoms in its primitive cell. On its own mesh of k-points, that structure's gap is zero in r²SCAN.", "In its magnetic order, a distortion strains the crystal by up to 0.3%, which is averaged out in the structure that is given."]}, "run_times": {"relaxation_and_ground_state": ["The learned potential PET-OMat, first guess at the structure, which DFT may not use (8 atoms): 8 s on 4 vCPUs (AMD EPYC).", "r²SCAN single point, 9 runs (8 atoms): from 10 s (405 k-points, light settings) to 37 s (405 k-points, spin-polarised, light settings) on 4 vCPUs (Intel Xeon), summing to 3.4 min.", "r²SCAN single point, 6 runs (16 atoms, spin-polarised): from 7 s (250 k-points, light settings) to 33 s (400 k-points) on 16 vCPUs, summing to 2.0 min.", "r²SCAN relaxation, 3 runs (spin-polarised, 6 steps): from 17 s (8 atoms, 405 k-points) to 22 s (16 atoms, 168 k-points) on 16 vCPUs, summing to 59 s.", "r²SCAN single point with band energies (16 atoms, 400 k-points, bands at 184 k-points, spin-polarised): 80 s on 16 vCPUs (Intel Xeon).", "Together these used 83 vCPU-minutes."]}}